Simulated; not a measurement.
{"material": "amorphous Si₈₆N₁₄ at 2.564 g/cm³", "nominal_atomic_percent": {"N": 14.0, "Si": 86.0}, "how_its_cells_were_made": "Learned potentials (NEPs) cooled 6 melts of about 100 atoms (starting temperature 2700 to 3100 K) at 4.7 to 78 K/ps, at the stated density. Of several coolings of each, the amorphous one of lowest energy was annealed by the learned potential PET-MAD. The amorphous ones were 6 from NEP89. VASP, in r²SCAN+rVV10 without spin, then relaxed each glass's atoms at 0 K. Springs hindered gas molecules from forming while it was hot. The density is an input. So fast a quench leaves far more dangling bonds than a real film has, and the composition may really crystallise or unmix.", "cell": "Number 2 of 6. One cell's values scatter about the glass's.", "atoms_in_the_cell": {"N": 14, "Si": 86}, "structure": {"method": "A learned potential's quench, last relaxed in r²SCAN+rVV10 by our DFT code.", "cubic_cell_side_angstrom": 11.914, "positions_angstrom": {"N": [[11.54, 3.18, 2.68], [0.6, 2.84, 5.26], [3.38, 10.31, 1.33], [2.31, 9.1, 10.94], [8.58, 2.12, 5.18], [10.82, 0.75, 4.15], [8.28, 11.47, 3.71], [11.17, 1.12, 0.8], [8.89, 1.85, 2.41], [1.77, 0.03, 11.77], [10.9, 3.68, 11.73], [10.29, 4.68, 4.93], [4.19, 11.15, 10.54], [1.59, 2.83, 0.71]], "Si": [[9.14, 1.07, 3.95], [0.08, 10.13, 2.2], [6.19, 11.26, 0.99], [9.32, 5.92, 5.78], [9.06, 9.76, 10.17], [3.88, 4.26, 2.94], [6.22, 8.3, 5.6], [5.95, 8.32, 11.0], [8.89, 2.2, 6.92], [11.78, 2.73, 1.0], [9.12, 6.07, 11.53], [8.21, 1.74, 11.15], [5.87, 10.65, 10.7], [1.81, 2.19, 6.4], [3.89, 3.25, 6.38], [0.11, 11.6, 0.32], [0.3, 6.53, 3.44], [11.22, 10.95, 4.24], [0.47, 5.06, 9.17], [7.58, 6.71, 2.87], [4.88, 9.55, 1.86], [2.45, 10.79, 7.64], [7.79, 11.72, 9.93], [2.63, 0.15, 5.72], [3.56, 7.85, 10.72], [4.03, 1.95, 3.08], [10.8, 4.71, 3.2], [1.13, 6.06, 5.56], [2.59, 1.61, 11.79], [11.46, 10.14, 6.44], [5.22, 6.22, 5.95], [11.36, 5.33, 11.26], [0.64, 8.03, 6.72], [4.78, 1.32, 0.99], [7.26, 3.14, 4.55], [0.15, 1.95, 3.84], [4.17, 7.87, 8.43], [2.28, 10.36, 2.7], [1.85, 6.51, 1.77], [3.97, 0.03, 8.97], [6.42, 2.87, 0.35], [5.3, 2.02, 4.97], [5.35, 9.93, 4.18], [2.43, 4.36, 1.11], [8.22, 8.23, 11.69], [6.13, 9.04, 7.83], [5.86, 11.41, 7.62], [4.71, 5.59, 8.22], [2.9, 10.62, 11.61], [4.95, 11.77, 5.54], [9.68, 6.63, 8.06], [11.88, 7.25, 8.74], [9.05, 10.08, 4.5], [10.89, 8.11, 2.25], [7.18, 4.99, 5.91], [8.35, 7.79, 4.79], [0.63, 8.6, 10.61], [8.48, 5.09, 9.41], [5.5, 5.84, 2.18], [6.38, 6.23, 9.89], [3.9, 7.47, 2.52], [9.16, 10.21, 6.79], [5.13, 3.23, 8.48], [9.43, 0.92, 1.04], [8.12, 0.15, 7.68], [2.76, 4.53, 9.26], [11.27, 10.49, 10.32], [3.45, 5.46, 11.25], [2.81, 8.7, 6.71], [8.95, 5.17, 1.81], [0.77, 1.72, 8.42], [5.69, 5.09, 11.82], [7.78, 3.19, 2.25], [3.34, 5.16, 5.1], [3.3, 8.89, 4.34], [8.61, 8.65, 1.97], [7.36, 3.67, 7.83], [11.02, 3.32, 8.16], [0.13, 7.21, 0.46], [2.88, 2.15, 9.5], [2.1, 0.65, 3.49], [0.3, 11.34, 8.32], [11.64, 4.18, 5.95], [9.81, 3.26, 10.36], [8.41, 8.61, 8.23], [8.27, 11.0, 2.0]]}}, "density": {"method": "It's an input.", "g_per_cm3": 2.56}, "pressure": {"method": "The static pressure at that density, in r²SCAN+rVV10 by our DFT code.", "known_error": "It was within 1.5 GPa of VASP's in 19 films. It depends on the quench, and isn't a prediction of a deposited film's stress.", "gpa": 2.0}, "thermal_conductivity": {"method": "Calculated by the harmonic theory of Allen and Feldman, in r²SCAN+rVV10 without spin, by our plane-wave PAW DFT code. That relaxed the cell's atoms again at its volume, to 0.003 eV/Å, and found its force constants by perturbation theory, at 500 eV and the k-point (¼, ¼, ¼). They were interpolated to 4×4×4 wavevectors. The long-ranged forces of the Born charges are left out in this cell, where the filled and empty levels at that k-point, which may be a defect's, lie within 0.5 eV, and the levels there are smeared by 0.05 eV. A mode's diffusivity sums its couplings to the others by the heat flux, and we gave that sum's delta function a Gaussian's standard deviation of 1.2 meV, which is four spacings of the lower half of the modes. The modes have Bose–Einstein statistics, and the structure is frozen at every temperature. Anharmonicity, the long free paths of sound waves, any electrons' heat and a film's interfaces are left out.", "known_error": "It failed its check, and can read far too low. For 17 films of silicon nitride, silicon and carbon at room temperature, it gave a median 0.7 of the measured value, and 0.4 to 1.0 for eight in ten. It told them apart no better than one constant does. Hydrogenated silicon came out at a third of the measured value, and a bulk diamond-like carbon at under a tenth. Three carbon films read 0.8 to 1.5 at room temperature, and 0.4 to 0.9 at 100 K.", "cautions": ["Some of these results are doubtful; see the notes after them."], "at_300_k_w_per_m_k": 0.805, "along_x_y_and_z_at_300_k_w_per_m_k": [0.782, 0.886, 0.746], "by_temperature_w_per_m_k": {"100 K": 0.456, "150 K": 0.617, "200 K": 0.711, "250 K": 0.769, "300 K": 0.805, "400 K": 0.846, "500 K": 0.866, "600 K": 0.878}, "notes_on_the_results": {"cautions": ["In this cell, halving or doubling the Gaussian changes the value at 300 K by 10%.", "In this cell, halving or doubling the Gaussian changes the value at 100 K by 17%."]}}, "run_times": ["r²SCAN+rVV10 relaxation, perturbation theory and Allen–Feldman sums in our DFT code (100 atoms): 573 s on 16 vCPUs (AMD EPYC)."]}